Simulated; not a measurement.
{"formula": "RuGe", "space_group": "P2_13", "property": "elastic stiffness", "method": {"name": "r²SCAN, from the stresses under strains of about 1% with the atoms relaxed, at 0 K", "program": "dft", "known_error": "In our tests of r²SCAN on semiconductors and insulators without moments, the bulk modulus was typically 6% from the measured one (167 crystals), and the shear modulus 4%, mostly too high (57)."}, "notes": ["The constants are the independent ones, in Voigt's notation.", "The first three moduli are a polycrystal's, as Hill's means of Reuss's and Voigt's bounds, and they give the sound speeds and the Debye temperature. The hydrostatic bulk modulus is a single crystal's, in the limit of zero pressure. The minimum conductivity is Cahill's estimate of what vibrations alone would carry in the same solid fully disordered, at high temperature, and isn't the crystal's.", "An elastically stable crystal can still have unstable vibrations.", "The remaining notes are on the crystal's structure and ground state.", "In an intermetallic compound, boride, carbide or silicide of a transition metal, the gap in r²SCAN can be too wide as well as too narrow."], "caution": "The crystal's structure or ground state is in some doubt; see the notes after the results.", "structure": {"cell": {"a": 4.854}, "sites": [["Ru", "4a", 0.3727, 0.3727, 0.3727], ["Ge", "4a", 0.6639, 0.6639, 0.6639]], "relaxed_in": "r²SCAN", "starting_structure": "a calculated one from the Materials Project"}, "values": {"bulk_modulus_GPa": 187, "shear_modulus_GPa": 89.7, "young_modulus_GPa": 232, "poisson_ratio": 0.29, "elastically_stable": true, "elastic_constants_GPa": {"C11": 261, "C12": 150, "C44": 124}, "density_g_per_cm3": 10.1, "hydrostatic_bulk_modulus_GPa": 187, "bulk_modulus_bounds_GPa": [187, 187], "shear_modulus_bounds_GPa": [83.0, 96.3], "universal_anisotropy_index": 0.8, "bulk_over_shear_modulus": 2.08, "young_moduli_along_x_y_z_GPa": [152, 152, 152], "linear_compressibilities_along_x_y_z_per_TPa": [1.78, 1.78, 1.78], "longitudinal_sound_speed_km_per_s": 5.51, "transverse_sound_speed_km_per_s": 2.98, "mean_sound_speed_km_per_s": 3.33, "debye_temperature_K": 408, "minimum_lattice_thermal_conductivity_W_per_m_K": 1.1}, "ground_state": {"method": "r²SCAN", "program": "dft", "energy_above_hull_meV_per_atom": 7, "magnetic_order": "none"}, "notes_on_the_results": {"notes": ["The remaining notes are on the crystal's structure and ground state.", "Learned potentials relaxed some other structures of this formula and put them higher, and DFT didn't calculate them, so one may still be lower."]}, "run_times": {"this_property": ["r²SCAN relaxation in a fixed cell for the elastic constants, 2 runs (8 atoms, 14×14×14 k-mesh, 4 steps): 2.0 min each on 16 vCPUs (AMD EPYC)."]}}